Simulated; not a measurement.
{"formula": "Cu2SnS3", "space_group": "Cc", "property": "relaxed structure and ground state", "method": {"name": "r²SCAN+D4", "program": "dft", "in_general": "The crystal is relaxed with density functional theory in a plane-wave PAW code, using r²SCAN+D4, with spin. That is r²SCAN, a meta-GGA functional, with the D4 correction for dispersion forces. DFT starts from a learned potential's guess (PET-MAD or PET-OMat) where that lies near the starting structure, and from the starting structure too where the guess goes far. A few collinear magnetic orders are tried wherever a moment survives, and the relaxation keeps the starting symmetry unless such an order lowers it. All this is at 0 K, for perfectly ordered crystals, without zero-point energy, spin–orbit coupling or a Hubbard U. D4 adds an attraction between pairs of atoms, whose strength goes by their elements, their numbers of neighbours and their estimated charges, and a term for triples. For many elements the pairs' strength can change abruptly with the number of neighbours, which put steps of up to 40 meV per atom in the energies of their measured crystals as we scaled the cells. Such steps turned up with Be, Na, Mg, K, Ca, Cr, Mn, Fe, Co, Ni, Rb, Sr, Tc, Ru, Pd, In, Sn, Cs, Ba, Eu, Re, Os, Tl and Pb, though seldom with some of them. Smaller ones, of up to about 7 meV per atom, also turned up with some of the other elements, most often Mo and W."}, "notes": ["The dispersion term of r²SCAN+D4 can change abruptly with an atom's number of neighbours. As we scaled measured crystals' cells, this put steps of up to 7 meV per atom in the energies of some with Sn. We didn't check this crystal or its elements' references for such a step. One could make its cell and energy wrong."], "values": {"volume_Å3_per_atom": 19.73, "density_g_per_cm3": 4.8, "formation_energy_eV_per_atom": -0.425, "band_gap_eV": 0.0, "magnetic_order": "none"}, "structure": {"cell": {"a": 6.615, "b": 11.453, "c": 6.636, "beta": 109.65}, "sites": [["Cu", "4a", 0, 0.0815, 0], ["Cu", "4a", 0.0089, 0.2482, 0.4992], ["Sn", "4a", 0.0206, 0.4068, 0.0166], ["S", "4a", 0.3703, 0.0904, 0.1164], ["S", "4a", 0.3748, 0.2612, 0.635], ["S", "4a", 0.4061, 0.4153, 0.1352]], "relaxed_in": "r²SCAN+D4", "starting_structure": "a measured one from the Crystallography Open Database", "before_relaxation": {"space_group": "Cc", "cell": {"a": 6.656, "b": 11.525, "c": 6.658, "beta": 109.51}, "sites": [["Cu", "4a", 0, 0.0832, 0], ["Cu", "4a", 0.0045, 0.2475, 0.4996], ["Sn", "4a", 0.007, 0.4147, 0.0023], ["S", "4a", 0.3563, 0.0905, 0.0967], ["S", "4a", 0.3751, 0.2679, 0.6327], ["S", "4a", 0.4043, 0.4104, 0.1094]]}}, "measured": ["Measured at an unlisted temperature: a = 6.656 Å, b = 11.525 Å, c = 6.658 Å and β = 109.51° (Kumar et al., Journal of Materials Chemistry A, 2021; COD 7246217). The relaxed volume is 1.6% smaller. In the measured cell, the relaxed fractional coordinates put every atom within 0.13 Å of its measured place."], "notes_on_the_results": {"notes": ["Relaxed Cu₂SnS₃: space group Cc, 12 atoms in the primitive cell, 19.73 Å³ per atom, 4.80 g/cm³", "Neighbours: Cu1 has 4 S (1 at 2.28, 2 at 2.29 and 1 at 2.31 Å) [CuS₄ tetrahedron, angles 103 to 115°]. Cu2 has 4 S (2 at 2.28, 1 at 2.29 and 1 at 2.31 Å) [CuS₄ tetrahedron, angles 108 to 114°]. Sn has 4 S (2 at 2.40, 1 at 2.50 and 1 at 2.51 Å) [SnS₄ tetrahedron, angles 103 to 115°]. S1 has 2 Cu at 2.31 Å and 2 Sn at 2.50 and 2.51 Å. S2 has 3 Cu (1 at 2.28 and 2 at 2.29 Å) and 1 Sn at 2.40 Å. S3 has 3 Cu (2 at 2.28 and 1 at 2.29 Å) and 1 Sn at 2.40 Å. The shortest Cu–Sn distance is 3.68 Å, Cu–Cu 3.78 Å and Sn–Sn 3.94 Å.", "Formation energy: −0.425 eV per atom, from fcc Cu (space group Fm-3m), grey Sn (space group Fd-3m) and orthorhombic S₈ (space group Fddd).", "Magnetism: no moments. No lower state came from starting with parallel spins.", "Band gap (r²SCAN+D4): none, or under 0.05 eV, as the valence and conduction bands touch or nearly do. They are at most 0.03 eV apart, and the search goes no further. The density of states at the Fermi level, averaged over about 0.1 eV, is under 0.02 per eV per atom."]}, "run_times": {"this_calculation": ["r²SCAN+D4 single point, 3 runs (12 atoms): from 14 s (36 k-points, spin-polarised) to 23 s (192 k-points) on 4 vCPUs (AMD EPYC), summing to 51 s.", "r²SCAN+D4 single point, 3 runs (12 atoms): from 8 s (135 k-points, spin-polarised, light settings) to 18 s (448 k-points) on 16 vCPUs (AMD EPYC), summing to 37 s.", "r²SCAN+D4 relaxation (12 atoms, 84 k-points, 6 steps): 23 s on 16 vCPUs (AMD EPYC).", "r²SCAN+D4 single point with band energies, 3 runs (12 atoms, 192 k-points): from 8 s (bands at 24 k-points) to 49 s (bands at 277 k-points) on 16 vCPUs, summing to 66 s.", "Together these used 37 vCPU-minutes."]}}